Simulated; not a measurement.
{"formula": "BaScZn4", "space_group": "P6/mmm", "property": "optical response and colour of a metal", "method": {"name": "r²SCAN", "program": "dft", "known_error": "In our tests on 21 metals, its reflectance near 633 nm missed the measured one by 4 percentage points in the median, but by 19 to 28 in copper, TiN and AuAl₂, and in an earlier test by 38 in VN."}, "notes": ["The spectrum is that of independent particles, without local fields or spin–orbit coupling. The free electrons' damping isn't calculated, but taken as 0.1 eV. The transitions between bands are smeared by 0.1 eV, and their lifetimes, which would smooth peaks and dips, are left out.", "A reflectance is a flat surface's at normal incidence, and the colour is that of its mirror reflection in daylight. They and ε are means over polarisations. The film is free-standing and has that mean ε, and the sunlight is AM1.5G. The sphere is far smaller than the wavelength, and a value for a range is a mean over photon energy. The dip is the lowest clear local minimum from 390 to 750 nm, and its place is only rough.", "The lowest plasmon is taken as the first energy at which ε₁ rises through zero with an ε₂ under 2, or under 5 if that zero is sharp. The strongest peak of energy loss can lie far higher. Over 8 eV ε₁ often grazes zero, so the plasmon can be many eV wide, and another zero could have counted. Its energy hasn't been tested against measurement."], "structure": {"cell": {"a": 4.441, "c": 7.823}, "sites": [["Ba", "1a", 0, 0, 0], ["Sc", "1b", 0, 0, 0.5], ["Zn", "4h", "1/3", "2/3", 0.326]], "relaxed_in": "r²SCAN", "starting_structure": "a guess, made by putting other elements into another crystal's structure, and relaxing or resizing it with learned potentials"}, "values": {"unscreened_plasma_energy_of_free_electrons_eV": 3.15, "least_unscreened_plasma_energy_over_polarisations_eV": 1.53, "polarisation_of_plasmon_and_onset": "across c", "lowest_plasmon_eV": 10.98, "interband_onset_eV": null, "reflectance_percent": {"450 nm": 46, "550 nm": 46, "633 nm": 48, "650 nm": 51}, "permittivity_at_633_nm": {"ε1": -2.1, "ε2": 14}, "dip_in_reflectance": {"wavelength_nm": 470, "reflectance_percent": 42}, "interband_ε2": {"0.5 eV": 38, "0.75 eV": 46, "1 eV": 33, "1.25 eV": 21, "1.5 eV": 17, "2 eV": 13, "3 eV": 11, "5 eV": 6.8}, "plasmonic_quality_−ε1/ε2_at_633_nm": 0.15, "colour_CIELAB": {"L*": 74, "a*": -2, "b*": 1, "C*": 2}, "sunlight_absorbed_by_an_opaque_piece_percent": 44, "daylight_through_a_10_nm_film_percent": 33, "width_of_hyperbolic_range_eV": 0.0, "absorption_of_a_small_sphere_in_water_um2_per_um3": {"400 to 700 nm": 21, "700 to 1350 nm": 5.7}, "mean_interband_ε2_from_800_to_2500_nm": 32}, "ground_state": {"method": "r²SCAN", "program": "dft", "energy_above_hull_meV_per_atom": 0, "magnetic_order": "none"}, "notes_on_the_results": {"notes": ["The free electrons' plasma energy is 3.15 eV (3.7 across c and 1.5 along c). The plasmon is given for light polarised across c, where the crystal conducts best. That polarisation's ε₁ first rises through zero at 0.52 eV, but with an ε₂ of 57 that is too damped to count as a plasmon. The lowest zero that is sharp, or has little loss, is the plasmon at 10.98 eV.", "Up to 8 eV, the mean ε₂ of the transitions between bands has a local peak of 50 at 0.7 eV. For light polarised across c, the ε₂ of the transitions between bands is already over 1 at 0.3 eV, the lowest energy that is looked at, so no onset is given. A clear window, in which it stays under 1 just above the plasmon, is looked for only where the plasmon lies under 5 eV.", "At 633 nm, by axis, ε is −1.2 + 7.0i across c and −4.0 + 29i along c. Depending on the polarisation, it reflects 40% across c and 62% along c, a contrast of 21 points by the unrounded values.", "Between 0.5 and 5 eV, a small sphere of it in water absorbs with its most prominent peak at 1.90 eV, where its cross-section for each volume is 21 μm² per μm³ and ε is −2.7 + 7.0i for the polarisation that absorbs most. By 5 eV that cross-section has risen further, to 65. The sphere's plasmon needs ε₁ near −3.5 and a small ε₂.", "From 0.65 eV to 1.88 eV, ε₁ is negative for one polarisation and positive for another, and that is the widest of several such stretches. But to count as hyperbolic it has to be larger in size than ε₂ in both, and no such range is 0.05 eV wide. Within that stretch it comes nearest at 1.36 eV, where ε is −17 + 17i across c and 22 + 19i along c."]}, "run_times": {"this_property": ["r²SCAN single point with independent-particle optics (6 atoms, 600 k-points, 49 empty bands, k·p interpolation between the k-points): 7.4 min on 4 vCPUs (AMD EPYC)."]}}